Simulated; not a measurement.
{"formula": "Ag2O3", "space_group": "Fdd2", "property": "electric field gradients and quadrupole couplings", "method": {"name": "r²SCAN", "program": "dft", "known_error": "In our tests on 74 crystals, 83 quadrupole couplings of various elements lay typically 10% from the measured ones, and within 25% four times in five, though small ones can be far off."}, "notes": ["The gradients are for atoms at rest. Vzz is the tensor's principal value of largest size. A coupling is the size of eQVzz/h, for the isotope's tabulated quadrupole moment Q (Stone, IAEA, INDC(NDS)-0833, 2021). A site's number counts its element's sites in the structure's order.", "The remaining notes are on the crystal's structure and ground state.", "In our tests on oxides and fluorides of Cu or Ag that is beyond divalent, the gap in r²SCAN was typically 45 to 65% narrower than HSE06's, which may itself be too wide."], "values": {"sites": {"Ag": {"Vzz_1e21_V_per_m2": -7.22, "asymmetry": 0.41}, "O1": {"Vzz_1e21_V_per_m2": -19.3, "asymmetry": 0.21, "Vzz_axis": "at 89° to its shortest bond (to Ag)", "isotope": "17O", "quadrupole_coupling_size_MHz": 12.0, "highest_NQR_line_MHz": 3.56}, "O2": {"Vzz_1e21_V_per_m2": -10.4, "asymmetry": 0.17, "Vzz_axis": "at 76° to its shortest bond (to Ag)", "isotope": "17O", "quadrupole_coupling_size_MHz": 6.42, "highest_NQR_line_MHz": 1.92}}}, "structure": {"cell": {"a": 10.497, "b": 12.904, "c": 3.694}, "sites": [["Ag", "16b", 0.1175, 0.2035, 0], ["O", "8a", 0, 0, 0.0864], ["O", "16b", 0.0173, 0.3323, 0.1198]], "relaxed_in": "r²SCAN", "starting_structure": "a measured one from the Crystallography Open Database"}, "ground_state": {"method": "r²SCAN", "program": "dft", "energy_above_hull_meV_per_atom": 86, "magnetic_order": "none"}, "notes_on_the_results": {"notes": ["By Löwdin's projections, O1's p orbital along the axis of Vzz holds 1.93 electrons, and the two across it 1.47 each on average; O2's p orbital along the axis of Vzz holds 1.80 electrons, and the two across it 1.56 each on average. These counts move charge from anions to cations, so they compare only between sites with like neighbours, and to about 0.03 electron. They can explain a change of tens of percent in a gradient, but no smaller one."]}, "run_times": {"this_property": ["r²SCAN single point with electric field gradients (10 atoms, 375 k-points): 13 s on 4 vCPUs (AMD EPYC).", "r²SCAN single point (10 atoms, 375 k-points): 17 s on 4 vCPUs (AMD EPYC).", "Together these used 2.0 vCPU-minutes."]}}